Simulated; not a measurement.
{"formula": "RbV5S8", "space_group": "Cm", "property": "band gap and magnetic moments under pressure", "method": {"name": "r²SCAN, from cells of slightly less and more volume with the shape and atoms relaxed, at 0 K", "program": "dft", "known_error": "In our tests of r²SCAN on nine mostly stiff crystals without moments, the gap's dE/d ln V was on average 1.0 eV from the measured one and its dE/dP 7 meV per GPa, though a soft crystal's error per GPa can be many times that, and those tests say nothing of a magnet's slopes."}, "notes": ["The remaining notes are on the crystal's structure and ground state.", "r²SCAN can choose the wrong magnetic order, or give one to a crystal that really has none."], "caution": "Some of these results are doubtful; see the notes after them.", "structure": {"cell": {"a": 17.731, "b": 3.512, "c": 8.651, "beta": 105.04}, "sites": [["Rb", "2a", 0, 0, 0], ["V", "2a", 0.1527, 0, 0.4888], ["V", "2a", 0.214, 0, 0.856], ["V", "2a", 0.508, 0, 0.498], ["V", "2a", 0.7913, 0, 0.1542], ["V", "2a", 0.8438, 0, 0.5225], ["S", "2a", 0.0764, 0, 0.6681], ["S", "2a", 0.2606, 0, 0.3424], ["S", "2a", 0.3387, 0, 0.0165], ["S", "2a", 0.4163, 0, 0.6743], ["S", "2a", 0.5883, 0, 0.3219], ["S", "2a", 0.666, 0, 0.9922], ["S", "2a", 0.7388, 0, 0.6644], ["S", "2a", 0.9263, 0, 0.3445]], "relaxed_in": "r²SCAN", "starting_structure": "a calculated one from the Materials Project"}, "values": {"gap_slope_with_pressure_meV_per_GPa": -1.8, "gap_slope_with_log_volume_eV": 0.11, "least_direct_gap_slope_with_log_volume_eV": 0.19, "log_moment_slope_with_log_volume": 0.44, "hydrostatic_bulk_modulus_GPa": 64.1}, "ground_state": {"method": "r²SCAN", "program": "dft", "energy_above_hull_meV_per_atom": 0, "band_gap_eV": 0.22, "magnetic_order": "ferrimagnetic", "kind_of_order_is_decided_in_this_method": false}, "notes_on_the_results": {"notes": ["With 1% less and more volume (steps of 0.01 in ln V), and the shape and atoms relaxed, in the same magnetic order, the pressure changes by +0.66 and −0.62 GPa, which is a bulk modulus of 64.1 GPa. Each 1% of volume changes a by 0.35%, b by 0.27% and c by 0.43%, and the angles too.", "The r²SCAN gap changes by −2 meV when squeezed and by +1 meV when stretched, so dE/d ln V is 0.11 eV and dE/dP is −1.8 meV per GPa.", "The least direct gap changes by −2 meV when squeezed and by +1 meV when stretched, so its dE/d ln V is 0.19 eV and its dE/dP is −3.0 meV per GPa.", "The integral of the spin density's size, which is 0.78 μB per atom, changes by −0.45% when squeezed and by +0.43% when stretched, so d ln m/d ln V is 0.44. The net moment doesn't change.", "A slope of under 1 eV in the volume is within the method's error, so even its sign is unsure.", "The remaining notes are on the crystal's structure and ground state.", "The crystal's relaxation began in space group C2/m with 14 atoms in the primitive cell, and didn't keep that symmetry.", "The magnetic order is undecided, since the order that was lowest in rougher runs has no final run on this structure.", "The pattern of the opposed spins is in doubt, since the order that was lowest in rougher runs seems to lack a change of structure by which the ground state gained.", "Against the structure on which the magnetic orders were first compared, the lowest one's relaxation shifts atoms by up to 0.13 Å.", "Calculated moments can open a gap as narrow as this crystal's in one that is really a metal, as r²SCAN's do in TaSe₂, though a real gap may also be wider."]}, "run_times": {"this_property": ["r²SCAN relaxation in a fixed cell, 7 runs (14 atoms, 192 k-points, spin-polarised): from 27 s (1 step) to 88 s (6 steps) on 16 vCPUs (AMD EPYC), summing to 7.2 min.", "r²SCAN single point with band energies, 3 runs (14 atoms, 192 k-points, bands at 156 k-points, spin-polarised): 40 to 42 s each on 16 vCPUs (AMD EPYC), summing to 2.0 min.", "Together these used 2.5 vCPU-hours."]}}